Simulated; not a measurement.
{"formula": "Y3Cu6Ga5", "space_group": "Immm", "property": "optical response and colour of a metal", "method": {"name": "r²SCAN", "program": "dft", "known_error": "In our tests on 21 metals, its reflectance near 633 nm missed the measured one by 4 percentage points in the median, but by 19 to 28 in copper, TiN and AuAl₂, and in an earlier test by 38 in VN."}, "notes": ["The spectrum is that of independent particles, without local fields or spin–orbit coupling. The free electrons' damping isn't calculated, but taken as 0.1 eV. The transitions between bands are smeared by 0.1 eV, and their lifetimes, which would smooth peaks and dips, are left out.", "A reflectance is a flat surface's at normal incidence, and the colour is that of its mirror reflection in daylight. They and ε are means over polarisations. The film is free-standing and has that mean ε, and the sunlight is AM1.5G. The sphere is far smaller than the wavelength, and a value for a range is a mean over photon energy.", "r²SCAN puts the filled d bands of Cu too high, so any transitions from them begin too low, in a true metal by some tenths of an eV.", "The lowest plasmon is taken as the first energy at which ε₁ rises through zero with an ε₂ under 2, or under 5 if that zero is sharp. The strongest peak of energy loss can lie far higher. Over 8 eV ε₁ often grazes zero, so the plasmon can be many eV wide, and another zero could have counted. Its energy hasn't been tested against measurement."], "structure": {"cell": {"a": 4.255, "b": 8.633, "c": 12.55}, "sites": [["Y", "2a", 0, 0, 0], ["Y", "4i", 0, 0, 0.3006], ["Cu", "4h", 0, 0.1866, 0.5], ["Cu", "8l", 0, 0.281, 0.1313], ["Ga", "2d", 0.5, 0, 0.5], ["Ga", "8l", 0, 0.3536, 0.3392]], "relaxed_in": "r²SCAN", "starting_structure": "a guess, made by putting other elements into another crystal's structure, and relaxing or resizing it with learned potentials"}, "values": {"unscreened_plasma_energy_of_free_electrons_eV": 4.17, "least_unscreened_plasma_energy_over_polarisations_eV": 3.67, "polarisation_of_plasmon_and_onset": "along a", "lowest_plasmon_eV": 14.12, "interband_onset_eV": null, "reflectance_percent": {"450 nm": 49, "550 nm": 52, "633 nm": 56, "650 nm": 58}, "permittivity_at_633_nm": {"ε1": -4.9, "ε2": 16}, "interband_ε2": {"0.5 eV": 65, "0.75 eV": 49, "1 eV": 37, "1.25 eV": 31, "1.5 eV": 23, "2 eV": 15, "3 eV": 11, "5 eV": 8.9}, "plasmonic_quality_−ε1/ε2_at_633_nm": 0.32, "colour_CIELAB": {"L*": 77, "a*": 2, "b*": 3, "C*": 4}, "sunlight_absorbed_by_an_opaque_piece_percent": 39, "daylight_through_a_10_nm_film_percent": 30, "width_of_hyperbolic_range_eV": 0.0, "absorption_of_a_small_sphere_in_water_um2_per_um3": {"400 to 700 nm": 19, "700 to 1350 nm": 5.2}, "mean_interband_ε2_from_800_to_2500_nm": 39}, "ground_state": {"method": "r²SCAN", "program": "dft", "energy_above_hull_meV_per_atom": 10, "magnetic_order": "none"}, "notes_on_the_results": {"notes": ["The free electrons' plasma energy is 4.17 eV (4.5 along a, 4.3 along b and 3.7 along c). The plasmon is given for light polarised along a, where the crystal conducts best. That polarisation's ε₁ first rises through zero at 2.16 eV, but with an ε₂ of 10 that is too damped to count as a plasmon. The lowest zero that is sharp, or has little loss, is the plasmon at 14.12 eV.", "For light polarised along a, the ε₂ of the transitions between bands is already over 1 at 0.3 eV, the lowest energy that is looked at, so no onset is given. A clear window, in which it stays under 1 just above the plasmon, is looked for only where the plasmon lies under 5 eV.", "At 633 nm, by axis, ε is −2.6 + 11i along a, −7.2 + 17i along b and −4.9 + 19i along c. Depending on the polarisation, it reflects 49% along a, 61% along b and 58% along c, a contrast of 12 points.", "The absorption of a small sphere of it in water has no strong, clear peak between 0.5 and 5 eV, but rises to 60 μm² per μm³ by 5 eV. The sphere's plasmon needs ε₁ near −3.5 and a small ε₂.", "From 2.16 eV to 4.10 eV, ε₁ is negative for one polarisation and positive for another, and that is the widest of several such stretches. But to count as hyperbolic it has to be larger in size than ε₂ in both, and no such range is 0.05 eV wide. Within that stretch it comes nearest at 2.79 eV, where ε is 3.0 + 11i along a, −5.7 + 11i along b and −1.4 + 14i along c."]}, "run_times": {"this_property": ["r²SCAN single point with independent-particle optics (14 atoms, 288 k-points, 144-point k-mesh for the optics, 192 bands, k·p interpolation between the k-points): 3.0 min on 4 vCPUs (AMD EPYC)."]}}